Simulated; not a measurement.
{"formula": "Ag2BeSnSe4", "space_group": "I-4", "property": "point defect", "of": {"defect": "Ag on Sn's site"}, "method": {"name": "r²SCAN+rVV10 supercell at one k-point, searched from several starting structures in PBEsol, corrected for its size, and set against HSE06's band edges", "program": "VASP 6.6.1, with our DFT code for the band edges and the permittivity, our DFT code for the search for higher spins, and pydefect 0.10.1 for the correction", "known_error": "This sort of defect wasn't checked systematically, but donors' levels deeper than 0.1 eV were 0.4 eV from measured ones on average, and anion vacancies' 0.6 eV; formation energies were 0.5 eV off for Schottky and Frenkel pairs, nearly all in halides, and a like calculation of neutral oxygen vacancies was 0.8 eV off."}, "notes": ["Charges from +3 to −3 were calculated, in a supercell of 48 atoms whose images lie 10.9 Å apart. There, at one mean-value k-point, away from Γ, VASP relaxed 19 defect structures with PBEsol, and then, with r²SCAN+rVV10, the best at each charge that the defect held. A relaxation stops, often at its first step in the second functional, once it is predicted to gain under 4 meV more in the first or 8 meV in the second, and that gain is counted. One that runs out of steps may have up to 50 meV left. The size correction (after Kumagai and Oba) uses a static permittivity of 10.9 to 11.1 by axis.", "Where Ag has a partly filled d or f shell, its levels are less sure, since r²SCAN misplaces such a shell.", "The remaining notes are on the crystal's structure and ground state.", "r²SCAN+rVV10 puts Cu's and Ag's filled d levels too high, so such a compound's gap is typically 0.6 to 1.1 eV too narrow, and can close."], "caution": "Some of these results are doubtful; see the notes after them.", "structure": {"cell": {"a": 5.965, "c": 10.844}, "sites": [["Ag", "2a", 0, 0, 0], ["Ag", "2c", 0, 0.5, 0.25], ["Be", "2b", 0, 0, 0.5], ["Sn", "2d", 0, 0.5, 0.75], ["Se", "8g", 0.2159, 0.227, 0.6127]], "relaxed_in": "r²SCAN+rVV10", "starting_structure": "a calculated one from the Alexandria database"}, "values": {"host_band_gap_eV": 1.43, "stable_charges": null, "transition_levels": [{"charges": "0/-1", "above_valence_band_eV": null, "below_conduction_band_eV": null}, {"charges": "-1/-2", "above_valence_band_eV": null, "below_conduction_band_eV": null}], "formation_energy_with_fermi_level_at_valence_band_top_eV": {"0": null, "-1": null, "-2": 3.39, "-3": 5.06}, "formation_energy_with_fermi_level_in_mid_gap_eV": null, "growth_for_these_energies": {"favours_the_defect": "most", "chemical_potentials_from_elements_at_0_K_eV": {"Ag": -0.17, "Sn": -1.24}, "in_equilibrium_with": ["the phases into which the crystal would decompose, in its place", "solid BeSe from the Materials Project", "solid Ag₈SnSe₆ from the Materials Project", "solid AgSe₂ (structure by analogy)"]}, "opposite_growth": {"chemical_potentials_from_elements_at_0_K_eV": {"Ag": -0.1, "Sn": -0.95}, "in_equilibrium_with": ["the phases into which the crystal would decompose, in its place", "solid BeSe from the Materials Project", "solid AgSnSe₂ from the Materials Project"], "adds_to_formation_energy_eV": 0.22}, "unpaired_electrons": {"0": 1, "-1": null, "-2": 1}}, "ground_state": {"method": "r²SCAN+rVV10", "program": "our DFT code", "energy_above_hull_meV_per_atom": 15, "magnetic_order": "none"}, "notes_on_the_results": {"notes": ["Aligned by the mean electrostatic potential, HSE06's valence-band top lies 0.36 eV below r²SCAN+rVV10's, and its conduction-band bottom 0.22 eV above r²SCAN+rVV10's, whose gap is 0.85 eV with the supercell's settings. These values leave out spin–orbit coupling, which narrows the ground state's gap by 0.04 eV. Unless it is said below, a deep level stays put while those edges move, so its depth changes by that edge's shift.", "It isn't known whether the defect can turn positive.", "At a charge of −2, with one unpaired electron and 49% of the atoms' spin on two Se and one Ag, it has 4 Se at 2.60 Å, where Sn had 4 Se at 2.56 Å. At a charge of −1, it has 4 Se at 2.58 to 2.60 Å, where Sn had 4 Se at 2.56 Å. At a charge of 0, with one unpaired electron and 42% of the atoms' spin on two Se and one Ag, it has 4 Se at 2.57 to 2.61 Å, where Sn had 4 Se at 2.56 Å.", "These energies put the crystal 15 meV per atom above its competing phases of other formulas, which is within the functional's error, so it is taken as level with them, which narrows the chemical potentials' range or fixes them.", "Where a closed shell's last filled and first empty orbitals lay close in energy and were at least partly localised, our DFT code relaxed it in r²SCAN+rVV10 both without spin and as a triplet. For the charge of −1, where they lay 0.13 eV apart, the triplet was then relaxed in VASP too, and there it lies 0.01 eV higher than the closed shell. So the spin at −1 is unsure in r²SCAN+rVV10. No state with opposed spins and no net moment was sought.", "The following capture's numbers are only for information, and aren't settled, since the energy of one of its two charges isn't. At a charge of 0 the defect can capture an electron from the conduction-band bottom, which frees 0.73 eV. The atoms then move, by 2.2 amu^½ Å in mass-weighted distance, and give 0.09 eV to phonons, so the emission peaks at 0.64 eV. Of that relaxation, 0.05 eV is the correction for the cell's size, mostly for the ions' polarisation beyond it. The motion and its forces are only those within the cell. They relax too little within the cell for the phonons' energy to be told from noise, but by a classical estimate the band is 0.16 eV wide at half its height at 300 K. As it came, that energy is 32 meV, for a Huang–Rhys factor of 2.8, which is only for information. The two states' parabolas cross 1.1 eV up, which is the classical barrier to capture without light. Any error in HSE06's gap passes into these energies. With so little relaxation the barrier can't be told from noise either. In our tests in GaN, this method's emission peaks were 0.15 to 0.9 eV too low.", "This method gives each carrier all of its band edge's move from r²SCAN to HSE06, or none of it, though a carrier may really take a part. Carriers that several atoms near the defect share are given none, which may leave the calculated state too low at a charge of +3, +2, +1, 0, −1 and −2. Carriers in a wide orbital are given all of it, which raises the calculated state by 1.4 eV at a charge of +3, 1.1 eV at +2 and 0.7 eV at +1, and may be too much. So the energy at a charge of +3, +2, +1, 0 or −1 turns on that, and isn't settled. That leaves the list of stable charges, the formation energy in mid-gap and the levels (0/−1) and (−1/−2) unsettled.", "These further numbers aren't settled. At a charge of −2 the search for a trapped hole found one that is bound by 1.64 eV, but only 22% of it lies on its leading atom.", "The closed shell at a charge of −3 didn't come out stable, but may be, since in r²SCAN the size correction and the valence-band top's move to HSE06's come to over two thirds of its level's height.", "These numbers aren't settled, and are only for information. Counted from the valence-band top, the runs put the level (0/−1) at 0.71 eV and the level (−1/−2) at 1.11 eV. In mid-gap the formation energy came out at 1.56 eV.", "The size correction reaches 1.9 eV, so the energy at a charge of −3 is less sure. Only the nearest neighbours are listed, so longer bonds may be left out.", "With two or more holes, this defect may have a lower structure than the search found, since the atoms around it can then bond or move in more ways than were tried. So the values that this is likeliest to change aren't given, and the others are for the structures that were found."]}, "run_times": {"this_property": ["Our DFT code, r²SCAN single point, 2 runs (8 atoms): 10 s (4×4×4 k-mesh) and 19 s (200 k-points) on 4 vCPUs (AMD EPYC).", "Our DFT code, r²SCAN single point with band energies, 3 runs (8 atoms): from 12 s (5×5×5 k-mesh, bands at 4 k-points) to 32 s (128 k-points, bands at 97 k-points) on 4 vCPUs (AMD EPYC), summing to 59 s.", "Our DFT code, HSE06 single point with band energies (8 atoms, 75 k-points, bands at 2 k-points): 68 s on 16 vCPUs (AMD EPYC).", "Our DFT code, r²SCAN DFPT Γ-point phonons, permittivity and Born charges with their ground state (8 atoms, 128 k-points, 9×9×9 k-mesh for the density and further k-points of its own for the field's response): 1.9 min on 16 vCPUs (AMD EPYC).", "pydefect, finite-size charge corrections, 33 runs: 1 to 3 s each on 4 vCPUs, summing to 72 s.", "Our DFT code, r²SCAN+rVV10 relaxation of a supercell's atoms, to compare its spins, 2 runs (48 atoms, 1 k-point): 95 s (2 steps) and 3.7 min (spin-polarised, 4 steps) on 4 vCPUs (Intel Xeon).", "Its runs, timed or not, include those on the perfect crystal, and any on an element, but not those behind its hull of competing phases."]}}